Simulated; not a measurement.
{"formula": "YbCuBi", "space_group": "P6_3/mmc", "property": "orbital make-up of the electronic states", "method": {"name": "r²SCAN, with Löwdin's projections of the states", "program": "our DFT code", "known_error": "In our tests on 61 crystals, our DFT code and VASP agreed within 0.05 eV on a centre and 1 point on a share nine times in ten, but another choice of orbitals often changes a share by 10 to 60% of itself, and typically moves a centre by 0.1 eV, or by 0.3 for an early metal's d and 0.7 for a metal's p."}, "notes": ["Our DFT code projects the states on free atoms' orbitals, made orthogonal by Löwdin's method, and our own script averages over energy, so counts and shares are approximate.", "A shell's centre is the mean energy of the middle 80% of its filled states, over all its element's atoms, and its marks are the means around their 10% and 90% points. Its count includes its share of the bonds, so a formally empty shell has one too.", "Energies are from the Fermi level, and states are counted down to −12 eV, or −17 for Yb 5d, Bi 6s and Bi 6p. A shell may have gaps between its marks, so its centre is a mean and needn't be a level. Weight in a distant band can pull a mark far out, and the centre too.", "Densities of states are of both spins, and are converged to about 5%, except beside narrow peaks and in dips. Those at the Fermi level are averaged over about 0.1 eV, so beside a steep edge they take in its tail.", "The rest of the states lies in shells that aren't named, such as most elements' outer s, or in no orbital, as between the atoms. Most metals' empty p shells aren't projected on, so their neighbours' counts and shares take in part of that weight.", "The d shell of Yb is wide enough to take in part of the neighbours' states, so its weight in the filled states and at the Fermi level can be too high.", "These states are calculated without spin–orbit coupling, which would split Bi 6p and Yb 4f.", "The remaining notes are on the crystal's structure and ground state.", "A real form can lie above another if it is made at high pressure or temperature. DFT can also misrank two forms, as r²SCAN puts rutile above anatase, and hcp Co above bcc.", "r²SCAN binds trivalent Yb too weakly, by about 0.6 eV for each Yb atom beyond its usual error, and divalent YbCl₂ by 0.4, in our tests against measurement. It also puts Yb's filled 4f levels too high, which narrows the gap of a compound of divalent Yb or closes it."], "structure": {"cell": {"a": 4.562, "c": 7.921}, "sites": [["Yb", "2a", 0, 0, 0], ["Cu", "2c", "1/3", "2/3", 0.25], ["Bi", "2d", "1/3", "2/3", 0.75]], "relaxed_in": "r²SCAN", "starting_structure": "a calculated one from the Materials Project"}, "values": {"filled_shells": {"Yb 5d": {"electrons_per_atom": 1.8, "centre_eV": null, "lower_mark_eV": null, "upper_mark_eV": -1.0}, "Yb 4f": {"electrons_per_atom": 13.9, "centre_eV": -0.3, "lower_mark_eV": -0.4, "upper_mark_eV": -0.2}, "Cu 3d": {"electrons_per_atom": 9.8, "centre_eV": -3.45, "lower_mark_eV": -4.2, "upper_mark_eV": -2.6}, "Bi 6s": {"electrons_per_atom": 1.5, "centre_eV": -11.86, "lower_mark_eV": -12.3, "upper_mark_eV": -9.0}, "Bi 6p": {"electrons_per_atom": 3.8, "centre_eV": -3.34, "lower_mark_eV": -5.5, "upper_mark_eV": -1.4}}, "states_at_the_fermi_level_per_eV_per_atom": 0.24, "mean_states_per_eV_per_atom_in_ranges_from_the_fermi_level": {"−1.5 to 0 eV": 3.29, "−0.3 to 0 eV": null, "0 to 0.3 eV": 0.18, "0 to 1.5 eV": 0.45}, "shares_at_the_fermi_level_percent": {"Yb 4f": 56, "Yb 5d": 20, "Bi 6p": 12, "Cu 3d": 4, "Bi 6s": 1, "the rest": 7}, "states_at_the_fermi_level_per_eV_per_atom_of_its_element": {"Yb 5d": 0.15, "Yb 4f": 0.41, "Cu 3d": 0.027, "Bi 6s": 0.008, "Bi 6p": 0.087}}, "ground_state": {"method": "r²SCAN", "program": "our DFT code", "energy_above_hull_meV_per_atom": 76, "magnetic_order": "none"}, "notes_on_the_results": {"notes": ["Part of Yb 5d lies far down, among the s bands, which pull its lower mark down to −11.8 eV, and can pull its centre too, which comes out at −4.25 eV, so neither is given as a value.", "No mean is given from −0.3 to 0 eV, since so many states lie near the range's far end that the table's steps of 0.05 eV, with a slight error in the Fermi level, could change it by over a tenth.", "Within 1.5 eV of the Fermi level the density of states, per eV and atom and averaged over about 0.1 eV, is highest (23.03) at −0.30 eV. It stays above half of that from −0.38 to −0.23 eV. Within 1.5 eV of the Fermi level it is lowest (0.017) at −0.65 eV.", "The remaining notes are on the crystal's structure and ground state.", "Another structure of this formula, one from the Materials Project in space group P6_3mc, lies 18 meV per atom below the crystal."]}, "run_times": {"this_property": ["Our DFT code, r²SCAN single point with density of states (6 atoms, 405 k-points, 2,601-point k-mesh for the density of states): 40 s on 4 vCPUs (AMD EPYC)."]}}